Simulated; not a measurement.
{"film": "amorphous Ga₂O₃", "defect": "one H in an oxygen vacancy", "method": "Plane-wave PAW DFT in VASP 6.6.1, with the potentials In_d, Ga_d_GW, Zn, O and H, at 450 eV, in a periodic amorphous cell of about 72 metal atoms, made self-consistent at the one k-point (¼, ¼, ¼). Each run begins with a rough one in PBEsol, which in a charged cell gives a BRMIX warning, as it starts from neutral atoms. Every run is a single point at a structure that r²SCAN relaxed in our DFT code, in a cell that a learned potential had quenched. A defect's structure is a minimum from a search about one site. It needn't be the lowest there, nor its charge the stable one. The cell has one defect for about 100 O, and a uniform background cancels any charge. Its O are matched to the perfect film's by the least movement, which also names any vacant site, and a distance from the defect is from the nearest of that site and its H. r²SCAN and LAK are meta-GGAs, and HSE06 is a screened hybrid. A hyperfine coupling, as ESR or ENDOR sees it, is between the cell's one unpaired electron and a nucleus, with the atoms at rest, scalar relativity and no spin–orbit coupling. It has an isotropic (Fermi contact) part and a dipolar one, and its principal values include both. The core's polarisation is included for O, and left out for the metals. The nuclear g-factors are 5.586 for ¹H, −0.758 for ¹⁷O, 1.231 for ¹¹⁵In, 1.344 for ⁶⁹Ga and 0.350 for ⁶⁷Zn, from PySCF's table. An atom's spin is that within its own sphere, so the atoms' spins add up to less than one, and H's small sphere holds only about 37% of a neutral H atom's. The spread is the share of the atoms over which the spin lies, by the participation ratio of their spins' sizes. The pattern's standard deviation is that in field of all the ESR lines together, resolved splittings included, from the couplings of all the cell's In, Ga and H, taken as those isotopes, over all directions, at a g of 2 and in a much greater field. It isn't one line's width, and where one nucleus gives most of it, ESR may see separate lines. In, Ga and Zn count as bonded to O within 2.65, 2.35 and 2.5 Å, and to H within 2.45, 2.2 and 2.25, and H to O within 1.3.", "film's_making": "The film is modelled by 8 cubic, periodic and stoichiometric cells of 180 atoms, with no surface and no hydrogen of their own. A learned potential cooled each from a melt, at 10 K/ps from 1,900 to 700 K, at no pressure. r²SCAN relaxed the cells to zero pressure, though a cube keeps a shear stress of about 1 GPa, and aged them: it put a vacancy (neutral, and +2) or a proton at each O, or a hydride beside each metal atom, relaxed, undid that and relaxed again, and kept any form that was over 0.04 eV lower with no O–O or metal–metal bond. A wider search can still find lower ones. A sputtered or ALD film isn't made so, and its structure may differ.", "known_errors": "Such a form is almost never the stable one, and many sites have none. Of about 2,100, 99% lay over the mean of the two neighbouring charges in HSE06, and a neutral H atom by 1.7 to 3.2 eV. In eight small radicals in r²SCAN, each element's largest principal values were on average within 3% of those of PySCF with all electrons. In another, whose spin lies in a p orbital of O, r²SCAN's isotropic part there was 50% too large, and HSE06's 4%. At a Zn with spin in its d shell, the core's term that is left out can exceed the isotropic coupling. In six defects' cells in r²SCAN, four k-points moved the largest isotropic coupling by at most 3%, though in three the gap closed, so a larger cell, which wasn't tried, might not hold the electron so. LAK's and HSE06's values are at r²SCAN's structure, and would differ at their own. No second code has repeated a film.", "lab_check": "Against the largest principal values at ten nuclei, of interstitial Zn in ZnSe, H in CaF₂, muonium in MgO and the radicals ZnH, GaO and InO, HSE06's median miss was 5%, with eight within 30%, which passes our bars of 15% and three quarters. r²SCAN's was 5%, and LAK's 6%. But the only Ga and In among them, in GaO and InO, were 46 and 68% too small in HSE06, 30 and 44% in r²SCAN, and 10 and 12% in LAK. We found no measured coupling of a vacancy, or in a film.", "series": "Hyperfine couplings: single H atoms in oxygen vacancies in amorphous Ga₂O₃", "cell": {"name": "cell 4, site 104", "atoms_with_no_defect": "Ga72 O108", "side_Å": 12.82, "film's_density_g/cm³": 5.26}, "charge": "0", "hydrogen_is": "H on metal", "metals_about_the_vacant_site_in_the_perfect_film": "Ga3", "atoms_within_4_Å_of_the_defect_or_described_below,_by_their_numbers_in_this_cell,_xyz_in_Å": "the vacant site: 0.68 -0.39 -0.68; H 179: 0.00 0.00 0.00; Ga 32: -0.70 -1.36 0.52; Ga 65: 0.98 1.33 -0.60; Ga 26: 1.81 -1.12 -1.88; O 154: 1.51 1.02 1.79; O 147: -2.27 -1.00 -0.64; O 129: 2.77 -1.04 0.75; O 86: -0.01 2.62 0.29; O 94: -0.12 -3.00 -0.18; O 116: 0.37 -1.83 2.10; O 158: 0.58 1.93 -2.38; O 77: -0.73 -1.74 -2.85; O 117: 1.55 -2.93 -2.14; O 80: 1.71 -0.30 -3.58; O 83: 2.80 1.86 -0.50; Ga 54: 1.77 -0.65 2.54; Ga 35: 0.31 2.37 2.14; O 138: 3.68 -1.03 -1.83; O 99: -2.18 -1.93 1.58; Ga 52: 3.68 0.56 0.55; O 156: -2.46 1.23 -2.02; Ga 18: -2.23 -0.59 -2.54; Ga 50: -0.41 -3.37 -2.03; O 155: -1.24 1.54 2.83; Ga 56: -3.47 -0.47 0.83; Ga 21: 0.13 -1.02 -4.37; Ga 71: -1.22 2.39 -2.73; Ga 57: 3.61 -2.70 0.45; Ga 15: 3.07 3.69 -0.24", "electrons": "one more than O²⁻, OH⁻, H⁻ and H₂ need", "spin's_spread": {"r²SCAN": 0.037, "LAK": 0.036, "HSE06": 0.034}, "atom_with_the_most_spin_in_its_sphere": {"r²SCAN": "Ga 26", "LAK": "Ga 26", "HSE06": "Ga 26"}, "nuclei,_which_are_any_H_and_the_atoms_with_the_most_spin_or_contact_density": [{"nucleus": "¹H of atom 179", "neighbours_(and_how_many_O_each_metal_has)": "Ga at 1.61 Å (4 O), Ga at 1.76 Å (3 O); nearest O at 2.55 and 2.56 Å", "spin_in_s,_p_and_d": {"r²SCAN": "0.031 0.003 0.000", "LAK": "0.029 0.003 0.000", "HSE06": "0.029 0.003 0.000"}, "isotropic_coupling_MHz": {"r²SCAN": 124, "LAK": 116, "HSE06": 114}, "principal_values_MHz": {"r²SCAN": [116, 119, 137], "LAK": [108, 111, 130], "HSE06": [106, 109, 128]}}, {"nucleus": "⁶⁹Ga of atom 26", "neighbours": "O at 1.85, 1.87 and 1.89 Å; nearest metal Ga at 2.86 Å", "from_the_defect_Å": 1.81, "in_the_perfect_film": "O at 1.82, 1.84, 1.86 and 1.88 Å; nearest metal Ga at 2.82 Å", "moved_from_there_Å": 0.15, "spin_in_s,_p_and_d": {"r²SCAN": "0.128 0.115 0.003", "LAK": "0.133 0.117 0.002", "HSE06": "0.130 0.117 0.006"}, "isotropic_coupling_MHz": {"r²SCAN": 2497, "LAK": 2622, "HSE06": 2502}, "principal_values_MHz": {"r²SCAN": [2424, 2427, 2640], "LAK": [2543, 2547, 2777], "HSE06": [2427, 2430, 2649]}}, {"nucleus": "¹⁷O of atom 80", "neighbours_(and_how_many_O_each_metal_has)": "Ga at 1.89 Å (3 O), Ga at 1.91 Å (5 O), Ga at 2.22 Å (5 O), Ga at 2.32 Å (5 O)", "from_the_defect_Å": 3.08, "in_the_perfect_film": "Ga at 1.86 Å (4 O), Ga at 1.92 Å (5 O), Ga at 2.16 Å (5 O)", "moved_from_there_Å": 0.08, "spin_in_s,_p_and_d": {"r²SCAN": "0.004 0.071 0.000", "LAK": "0.005 0.072 0.000", "HSE06": "0.005 0.069 0.000"}, "isotropic_coupling_MHz": {"r²SCAN": -38.3, "LAK": -41.1, "HSE06": -36.5}, "principal_values_MHz": {"r²SCAN": [-23.8, -24.0, -67.1], "LAK": [-27.2, -27.5, -68.7], "HSE06": [-22.4, -22.5, -64.7]}}, {"nucleus": "⁶⁹Ga of atom 65", "neighbours": "O at 1.85, 1.90 and 1.93 Å; H at 1.76 Å; nearest metal Ga at 2.89 Å", "from_the_defect_Å": 1.75, "in_the_perfect_film": "O at 1.83, 1.84, 1.89, 1.98 and 2.26 Å; nearest metal Ga at 2.91 Å", "moved_from_there_Å": 0.15, "spin_in_s,_p_and_d": {"r²SCAN": "0.025 0.027 0.012", "LAK": "0.022 0.025 0.012", "HSE06": "0.025 0.028 0.013"}, "isotropic_coupling_MHz": {"r²SCAN": 491, "LAK": 437, "HSE06": 483}, "principal_values_MHz": {"r²SCAN": [465, 467, 541], "LAK": [409, 412, 491], "HSE06": [457, 459, 535]}}, {"nucleus": "⁶⁹Ga of atom 32", "neighbours": "O at 1.88, 1.91, 1.97 and 1.98 Å; H at 1.61 Å; nearest metal Ga at 2.83 Å", "from_the_defect_Å": 1.61, "in_the_perfect_film": "O at 1.88, 1.91, 1.91, 1.94 and 2.00 Å; nearest metal Ga at 2.90 Å", "moved_from_there_Å": 0.2, "spin_in_s,_p_and_d": {"r²SCAN": "0.026 0.029 0.007", "LAK": "0.025 0.028 0.006", "HSE06": "0.025 0.029 0.007"}, "isotropic_coupling_MHz": {"r²SCAN": 498, "LAK": 466, "HSE06": 482}, "principal_values_MHz": {"r²SCAN": [477, 479, 539], "LAK": [446, 447, 507], "HSE06": [462, 463, 523]}}, {"nucleus": "¹⁷O of atom 129", "neighbours_(and_how_many_O_each_metal_has)": "Ga at 1.85 Å (4 O), Ga at 1.88 Å (4 O), Ga at 2.08 Å (5 O)", "from_the_defect_Å": 2.62, "in_the_perfect_film": "Ga at 1.84 Å (4 O), Ga at 1.87 Å (4 O), Ga at 2.01 Å (5 O)", "moved_from_there_Å": 0.16, "spin_in_s,_p_and_d": {"r²SCAN": "0.003 0.030 0.000", "LAK": "0.003 0.032 0.000", "HSE06": "0.003 0.027 0.000"}, "isotropic_coupling_MHz": {"r²SCAN": -26.2, "LAK": -28.9, "HSE06": -24.8}, "principal_values_MHz": {"r²SCAN": [-19.9, -20.1, -38.6], "LAK": [-22.4, -22.7, -41.6], "HSE06": [-19.0, -19.1, -36.3]}}, {"nucleus": "⁶⁹Ga of atom 15", "neighbours": "O at 1.81, 1.85, 1.85 and 1.87 Å; nearest metal Ga at 2.90 Å", "from_the_defect_Å": 4.75, "in_the_perfect_film": "O at 1.81, 1.85, 1.85 and 1.86 Å; nearest metal Ga at 2.88 Å", "moved_from_there_Å": 0.04, "spin_in_s,_p_and_d": {"r²SCAN": "0.002 0.003 0.001", "LAK": "0.002 0.003 0.001", "HSE06": "0.002 0.003 0.000"}, "isotropic_coupling_MHz": {"r²SCAN": 39.7, "LAK": 35.1, "HSE06": 35.3}, "principal_values_MHz": {"r²SCAN": [37.6, 37.7, 43.7], "LAK": [33.0, 33.1, 39.2], "HSE06": [33.3, 33.4, 39.2]}}], "ESR_pattern's_standard_deviation_mT": {"whole": {"r²SCAN": 103.7, "LAK": 107.9, "HSE06": 103.7}, "without_the_nucleus_that_adds_most": {"r²SCAN": 28.2, "LAK": 25.8, "HSE06": 27.5}}, "run_times": ["r²SCAN single point with spin, and hyperfine couplings, in VASP (180 atoms): 1,788 s on 16 vCPUs (AMD EPYC).", "LAK single point with spin, and hyperfine couplings, in VASP (180 atoms): 1,866 s on 16 vCPUs (AMD EPYC).", "HSE06 single point with spin, and hyperfine couplings, in VASP (180 atoms): 3,160 s on 32 vCPUs (AMD EPYC)."]}